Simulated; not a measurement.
{"formula": "Ti3O", "space_group": "P-31c", "property": "dilute substitutional solute", "of": {"solute": "Mn"}, "method": {"name": "r²SCAN supercell, relaxed in a fixed cell and corrected for its strain", "program": "dft", "known_error": "In pure non-magnetic metals, plain r²SCAN missed 22 measured heats of solution by 0.13 eV on average and up to 0.5, 32 changes of volume by 0.6 Å³ and up to 3.8, with transition metals' the worst, and 18 bindings with a vacancy by 0.07 eV and up to 0.2, and all three heats at saturation were 0.3 to 0.7 eV too high; no compound was checked."}, "notes": ["One atom of Mn took the place of one of Ti or O in a supercell of 64 atoms that repeats every 9.5 Å, and the atoms were relaxed in the fixed cell. Each of three unlike sites was calculated.", "An element's sites are numbered in the order in which the structure lists them.", "The remaining notes are on the crystal's structure and ground state.", "A real form can lie above another if it is made at high pressure or temperature. DFT can also misrank two forms, as r²SCAN puts rutile above anatase, and hcp Co above bcc."], "caution": "The crystal's structure or ground state is in some doubt; see the notes after the results.", "structure": {"cell": {"a": 5.133, "c": 9.467}, "sites": [["Ti", "12i", -0.0066, 0.3273, 0.6174], ["O", "2a", 0, 0, 0.25], ["O", "2c", "1/3", "2/3", 0.25]], "relaxed_in": "r²SCAN", "starting_structure": "a measured one from the Crystallography Open Database"}, "values": {"replaces": "Ti", "heat_of_solution_from_its_element_eV": 1.0, "chemical_potential_of_the_replaced_atom_for_that_heat_from_its_element_eV": -0.14, "heat_of_solution_at_saturation_eV": 1.11, "change_of_volume_Å3_per_solute_atom": -1.1, "solute_moment_μB": 3.4}, "ground_state": {"method": "r²SCAN", "program": "dft", "energy_above_hull_meV_per_atom": 6, "magnetic_order": "none"}, "notes_on_the_results": {"notes": ["Its heat of solution on Ti is 1.00 eV, counted from antiferromagnetic δ-Mn (space group Im-3m, lower in r²SCAN than its usual form). That is for the growth of the host that favours the solute most, with a chemical potential, counted from the element at 0 K, of −0.14 eV for Ti, in equilibrium with solid Ti₂O (structure by analogy). The heat would be 2.13 eV on O2 and 2.22 eV on O1, in the growth that favours each. So those differences needn't be site preferences. The Mn prefers the site of Ti to that of O2 by 1.45 eV where the host is grown poorest in Ti, and the site of Ti to that of O2 by 1.02 eV where it is poorest in O. At saturation the heat on Ti is 1.11 eV, with chemical potentials, counted from the elements at 0 K, of −0.11 eV for Mn and −0.14 eV for Ti, in equilibrium with solid Ti₂O (structure by analogy) and solid TiMn (structure by analogy). That heat depends on how stable solid Ti₂O and solid TiMn really are, for which only a predicted structure was used. The higher the heat at saturation, the less dissolves.", "With the Mn on Ti, relaxing moves the nearest atoms: 2 O by 0.06 Å outwards. The Mn ends 0.09 Å off the site, and as nearest neighbours has 2 O at 2.24 Å. By the cell's stress and the host's bulk modulus, each atom of Mn would shrink the crystal by 1.1 Å³, or 8% of a mean atom's volume. The Mn has a moment of 3.42 μB. A real solute's may fluctuate or be screened, which this calculation can't show, and its size and heat depend on it. The cell has a net moment of 3.42 μB, along the solute's. The host's largest moments, up to 0.13 μB, are on 1 Ti at 2.8 Å from the solute's site.", "On O2 the Mn would change the volume by +10.2 Å³, ends 1.98 Å off the site, has next to no moment, and has 6 Ti at 2.27 to 2.36 Å. On O1 it would change the volume by +9.3 Å³, ends 1.32 Å off the site, has next to no moment, and has 3 Ti at 1.89 to 2.25 Å.", "No site between the atoms was calculated. Each cell was relaxed again after the Mn had been pushed 0.3 Å off its place, so that no symmetry could hold it. That lowered the cell's energy by 1.25 eV for the lone Mn on O2 and 0.90 eV for the lone Mn on O1, and the results above are for those forms. A lower form may still have been missed. Zero-point motion and the entropy of vibrations are left out.", "The remaining notes are on the crystal's structure and ground state.", "The crystal lies 6 meV per atom above another structure of this formula, one from our own calculations in space group Cmmm."]}, "run_times": {"this_property": ["Choice of a supercell: 3 s on 16 vCPUs (Intel Xeon).", "r²SCAN single point (16 atoms, 864 k-points): 36 s on 4 vCPUs (Intel Xeon 6975P-C).", "r²SCAN single point, 11 runs: from 15 s (16 atoms, 864 k-points) to 7.3 min (64 atoms, 6×6×6 k-mesh) on 16 vCPUs (AMD EPYC), summing to 33 min.", "r²SCAN single point (64 atoms, 6×6×6 k-mesh, spin-polarised): 8.3 min on 32 vCPUs (AMD EPYC).", "r²SCAN relaxation in a fixed cell, 20 runs (64 atoms, 3×3×3 k-mesh): from 64 s (5 steps) to 37 min (spin-polarised, 24 steps) on 16 vCPUs (AMD EPYC), summing to 2.7 h.", "Together these used 56 vCPU-hours.", "Its runs, timed or not, include those on the perfect crystal, but not any shared ones behind its elements' energies and its competing phases."]}}